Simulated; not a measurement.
{"formula": "CaNb2O6", "space_group": "Pbcn", "property": "electric field gradients and quadrupole couplings", "method": {"name": "r²SCAN", "program": "dft", "known_error": "In our tests on 74 crystals, 83 quadrupole couplings of various elements lay typically 10% from the measured ones, and within 25% four times in five, though small ones can be far off."}, "notes": ["The gradients are for atoms at rest. Vzz is the tensor's principal value of largest size. A coupling is the size of eQVzz/h, for the isotope's tabulated quadrupole moment Q (Stone, IAEA, INDC(NDS)-0833, 2021). A site's number counts its element's sites in the structure's order.", "The remaining notes are on the crystal's structure and ground state.", "In a wide-gap oxide of Ti, V, Nb, Ta, Mo or W, the gap in r²SCAN is typically 0 to 15% below the measured edge of absorption, by our tests."], "caution": "Some of these results are doubtful; see the notes after them.", "values": {"sites": {"Ca": {"Vzz_1e21_V_per_m2": -1.26, "asymmetry": 0.35, "isotope": "43Ca", "quadrupole_coupling_size_MHz": 1.24, "highest_NQR_line_MHz": 0.262}, "Nb": {"Vzz_1e21_V_per_m2": 7.29, "asymmetry": 0.63, "Vzz_axis": "at 27° to its shortest bond (to O)", "isotope": "93Nb", "quadrupole_coupling_size_MHz": 56.4, "highest_NQR_line_MHz": 9.09}, "O1": {"Vzz_1e21_V_per_m2": -1.28, "asymmetry": 0.41, "isotope": "17O", "quadrupole_coupling_size_MHz": 0.789, "highest_NQR_line_MHz": 0.23}, "O2": {"Vzz_1e21_V_per_m2": 1.79, "asymmetry": 0.24, "isotope": "17O", "quadrupole_coupling_size_MHz": 1.11, "highest_NQR_line_MHz": 0.328}, "O3": {"Vzz_1e21_V_per_m2": -2.79, "asymmetry": 0.8, "isotope": "17O", "quadrupole_coupling_size_MHz": 1.73, "highest_NQR_line_MHz": 0.473}}}, "structure": {"cell": {"a": 15.001, "b": 5.784, "c": 5.218}, "sites": [["Ca", "4c", 0, 0.2221, 0.25], ["Nb", "8d", 0.1651, 0.3138, 0.7009], ["O", "8d", 0.0884, 0.0986, 0.5954], ["O", "8d", 0.0997, 0.4304, 0.9916], ["O", "8d", 0.243, 0.3599, 0.3766]], "relaxed_in": "r²SCAN", "starting_structure": "a measured one from the Crystallography Open Database"}, "ground_state": {"method": "r²SCAN", "program": "dft", "energy_above_hull_meV_per_atom": 0, "magnetic_order": "none"}, "notes_on_the_results": {"notes": ["By Löwdin's projections, Nb's d orbitals hold 3.04 electrons, and dxy + dx²−y² − (dxz + dyz)/2 − dz² is −0.06, with z along the axis of Vzz. These counts move charge from anions to cations, so they compare only between sites with like neighbours, and to about 0.03 electron. A positive imbalance makes Vzz more positive, but uneven p orbitals, which aren't counted, often outweigh it.", "Where the asymmetry is near 1, Vzz's sign and axis say little."]}, "run_times": {"this_property": ["r²SCAN single point with electric field gradients (36 atoms, 100 k-points): 16 s on 16 vCPUs (AMD EPYC).", "r²SCAN single point (36 atoms, 100 k-points): 23 s on 16 vCPUs (AMD EPYC).", "Together these used 10 vCPU-minutes."]}}